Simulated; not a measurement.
{"formula": "Ti6Cr7", "space_group": "R-3m", "property": "orbital make-up of the electronic states", "method": {"name": "r²SCAN, with Löwdin's projections of the states", "program": "our DFT code", "known_error": "In our tests on 61 crystals, our DFT code and VASP agreed within 0.05 eV on a centre and 1 point on a share nine times in ten, but another choice of orbitals often changes a share by 10 to 60% of itself, and typically moves a centre by 0.1 eV, or by 0.3 for an early metal's d and 0.7 for a metal's p."}, "notes": ["Our DFT code projects the states on free atoms' orbitals, made orthogonal by Löwdin's method, and our own script averages over energy, so counts and shares are approximate.", "A shell's centre is the mean energy of the middle 80% of its filled states, over all its element's atoms, and its marks are the means around their 10% and 90% points. Its count includes its share of the bonds, so a formally empty shell has one too.", "Energies are from the Fermi level, and states are counted down to −17 eV. A shell may have gaps between its marks, so its centre is a mean and needn't be a level. Weight in a distant band can pull a mark far out, and the centre too.", "Densities of states are of both spins, and are converged to about 5%, except beside narrow peaks and in dips. Those at the Fermi level are averaged over about 0.1 eV, so beside a steep edge they take in its tail.", "The rest of the states lies in shells that aren't named, such as most elements' outer s, or in no orbital, as between the atoms. Most metals' empty p shells aren't projected on, so their neighbours' counts and shares take in part of that weight.", "The remaining notes are on the crystal's structure and ground state.", "r²SCAN puts the magnetic metals Cr, Fe and Co too low in energy beside many of their compounds, so one that has been made can seem unstable, most of all where that element is among its competing phases."], "caution": "The crystal's structure or ground state is in some doubt; see the notes after the results.", "values": {"filled_shells": {"Ti 3d": {"electrons_per_atom": 2.9, "centre_eV": -1.23, "lower_mark_eV": -3.0, "upper_mark_eV": -0.3}, "Cr 3d": {"electrons_per_atom": 5.3, "centre_eV": -1.62, "lower_mark_eV": -3.1, "upper_mark_eV": -0.5}}, "states_at_the_fermi_level_per_eV_per_atom": 0.83, "mean_states_per_eV_per_atom_in_ranges_from_the_fermi_level": {"−1.5 to 0 eV": 1.71, "−0.3 to 0 eV": 1.08, "0 to 0.3 eV": 0.77, "0 to 1.5 eV": 1.06}, "shares_at_the_fermi_level_percent": {"Ti 3d": 43, "Cr 3d": 43, "the rest": 14}, "states_at_the_fermi_level_per_eV_per_atom_of_its_element": {"Ti 3d": 0.77, "Cr 3d": 0.66}}, "structure": {"cell": {"a": 4.803, "c": 27.016}, "sites": [["Ti", "6c", 0, 0, 0.1677], ["Ti", "6c", 0, 0, 0.351], ["Ti", "6c", 0, 0, 0.4558], ["Cr", "3a", 0, 0, 0], ["Cr", "18h", 0.165, 0.835, 0.7409]], "relaxed_in": "r²SCAN", "starting_structure": "a calculated one from the Open Quantum Materials Database"}, "ground_state": {"method": "r²SCAN", "program": "our DFT code", "energy_above_hull_meV_per_atom": 137, "magnetic_order": "ferromagnetic", "kind_of_order_is_decided_in_this_method": false}, "notes_on_the_results": {"notes": ["Within 1.5 eV of the Fermi level the density of states, per eV and atom and averaged over about 0.1 eV, is highest (2.38) at −1.00 eV. It stays above half of that from −1.83 to −0.23 eV, which reaches beyond those 1.5 eV. Within 1.5 eV of the Fermi level it is lowest (0.75) at +0.20 eV.", "The remaining notes are on the crystal's structure and ground state.", "The magnetic order is undecided, since the lowest states are too close to rank with confidence. DFT often gives a metal weak moments that the real one lacks, so this one's may not be real."]}, "run_times": {"this_property": ["Our DFT code, r²SCAN single point with density of states (13 atoms, 9×9×9 k-mesh, 16×16×16 k-mesh for the density of states, spin-polarised): 2.1 min on 16 vCPUs (AMD EPYC)."]}}